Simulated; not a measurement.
{"formula": "Tl2ZnGeTe4", "space_group": "I-42m", "property": "electric field gradients and quadrupole couplings", "method": {"name": "r²SCAN+rVV10", "program": "dft", "known_error": "In our tests on 74 crystals, 83 quadrupole couplings of various elements lay typically 10% from the measured ones, and within 25% four times in five, though small ones can be far off."}, "notes": ["The gradients are for atoms at rest. Vzz is the tensor's principal value of largest size. A coupling is the size of eQVzz/h, for the isotope's tabulated quadrupole moment Q (Stone, IAEA, INDC(NDS)-0833, 2021).", "Spin–orbit coupling is left out, which can move the gradients at and beside Tl and Te. In our tests it moved some heavy elements' by next to nothing, and Bi's in Bi₂Se₃ by over half.", "We haven't compared a gradient at Tl with measurement, so the known error doesn't cover it.", "The remaining notes are on the crystal's structure and ground state.", "The ground state's two gaps alone don't show whether spin–orbit coupling has inverted the bands."], "caution": "The crystal's structure or ground state is in some doubt; see the notes after the results.", "values": {"sites": {"Tl": {"Vzz_1e21_V_per_m2": -3.9, "asymmetry": 0.38}, "Zn": {"Vzz_1e21_V_per_m2": -0.57, "asymmetry": 0.0, "Vzz_axis": "along c", "isotope": "67Zn", "quadrupole_coupling_size_MHz": 1.68, "highest_NQR_line_MHz": 0.504}, "Ge": {"Vzz_1e21_V_per_m2": 0.3, "asymmetry": 0.0, "isotope": "73Ge", "quadrupole_coupling_size_MHz": 1.43, "highest_NQR_line_MHz": 0.238}, "Te": {"Vzz_1e21_V_per_m2": 44.3, "asymmetry": 0.35}}}, "structure": {"cell": {"a": 8.446, "c": 6.826}, "sites": [["Tl", "4c", 0, 0.5, 0], ["Zn", "2a", 0, 0, 0], ["Ge", "2b", 0, 0, 0.5], ["Te", "8i", 0.1693, 0.1693, 0.2574]], "relaxed_in": "r²SCAN+rVV10", "starting_structure": "a calculated one, made by putting other elements into a structure from the Materials Project or the Crystallography Open Database and relaxing it with the learned potential PET-OMat"}, "ground_state": {"method": "r²SCAN+rVV10", "program": "dft", "energy_above_hull_meV_per_atom": 0, "magnetic_order": "none"}, "notes_on_the_results": {"notes": ["The remaining notes are on the crystal's structure and ground state.", "In r²SCAN+rVV10, a gap as narrow as this crystal's is often half the real one, or less."]}, "run_times": {"this_property": ["r²SCAN+rVV10 single point with electric field gradients (8 atoms, 192 k-points): 26 s on 4 vCPUs (Intel Xeon)."]}}